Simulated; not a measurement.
{"formula": "InCr4Se8", "space_group": "F-43m", "property": "plasma frequency and Fermi velocity", "method": {"name": "r²SCAN", "program": "The DFT code and BoltzTraP2 26.3.1", "known_error": "In our tests on 28 metals, its plasma frequencies missed the measured ones by 13% in the median and were mostly too high, most of all in the magnets Fe and FeSn, at 1.7 and 2.6 times the measured."}, "notes": ["BoltzTraP2 interpolated the bands from 73 irreducible k-points. The sums over the Fermi surface are at 300 K, without spin–orbit coupling. The plasma frequency is Drude's, unscreened. All electrons are taken to have one mean free path λ, which isn't calculated. Correlations that make electrons heavier are left out.", "These are the figures of the magnetic order that is given, and can change much with that order.", "The remaining notes are on the crystal's structure and ground state.", "Without a U, r²SCAN can turn an insulating sulfide or selenide with moments into a metal, as r²SCAN did GaV₄S₈ in our tests, though most such metals had no gap in HSE06 either.", "r²SCAN can give a metal moments that are too large, or that the real one lacks, and can choose the wrong order."], "values": {"plasma_frequency_eV": 0.88, "rms_fermi_velocity_1e5_m_per_s": 0.99, "resistivity_times_mean_free_path_1e-16_ohm_m2": 67.9, "spin_polarisation_of_current_percent": 100}, "structure": {"cell": {"a": 10.605}, "sites": [["In", "4a", 0, 0, 0], ["Cr", "16e", 0.3828, 0.3828, 0.3828], ["Se", "16e", 0.1397, 0.1397, 0.1397], ["Se", "16e", 0.6176, 0.6176, 0.6176]], "relaxed_in": "r²SCAN", "starting_structure": "a calculated one from the Alexandria database"}, "ground_state": {"method": "r²SCAN", "program": "dft", "energy_above_hull_meV_per_atom": 0, "magnetic_order": "ferromagnetic"}, "notes_on_the_results": {"notes": ["The mean plasma frequency is 0.88 eV for the majority spin and 0.01 eV for the minority spin, which add in squares. In these sums the two spins have 0.69 and 0.00 states per eV and atom. With one relaxation time, the current's spin polarisation is 100%, in favour of the majority spin.", "The remaining notes are on the crystal's structure and ground state.", "The ground state's Fermi level lies about 0.1 eV below a gap of about 0.4 eV, with 1 hole between them for every 13 atoms."]}, "run_times": {"this_property": ["r²SCAN single point with band energies, 5 runs (13 atoms, 8×8×8 k-mesh, spin-polarised): from 20 s (bands at 20 k-points) to 2.0 min (bands at 320 k-points) on 16 vCPUs (AMD EPYC), summing to 4.8 min.", "BoltzTraP2, band interpolation and Boltzmann transport, 3 runs (13 atoms, 8 bands): from 2 s (20 irreducible k-points) to 3 s (73 irreducible k-points) on 4 vCPUs (AMD EPYC), summing to 8 s.", "Together these used 77 vCPU-minutes."]}}